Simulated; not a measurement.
{"formula": "YZrAl4", "space_group": "F-43m", "property": "optical response and colour of a metal", "method": {"name": "r²SCAN", "program": "dft", "known_error": "In our tests on 21 metals, its reflectance near 633 nm missed the measured one by 4 percentage points in the median, but by 19 to 28 in copper, TiN and AuAl₂, and in an earlier test by 38 in VN."}, "notes": ["The spectrum is that of independent particles, without local fields or spin–orbit coupling. The free electrons' damping isn't calculated, but taken as 0.1 eV. The transitions between bands are smeared by 0.1 eV, and their lifetimes, which would smooth peaks and dips, are left out.", "A reflectance is a flat surface's at normal incidence, and the colour is that of its mirror reflection in daylight. They and ε are means over polarisations. The film is free-standing and has that mean ε, and the sunlight is AM1.5G. The sphere is far smaller than the wavelength, and a value for a range is a mean over photon energy.", "The lowest plasmon is taken as the first energy at which ε₁ rises through zero with an ε₂ under 2, or under 5 if that zero is sharp. The strongest peak of energy loss can lie far higher. Over 8 eV ε₁ often grazes zero, so the plasmon can be many eV wide, and another zero could have counted. Its energy hasn't been tested against measurement."], "structure": {"cell": {"a": 7.674}, "sites": [["Y", "4a", 0, 0, 0], ["Zr", "4c", 0.25, 0.25, 0.25], ["Al", "16e", 0.6247, 0.6247, 0.6247]], "relaxed_in": "r²SCAN", "starting_structure": "a calculated one from the Alexandria database"}, "values": {"unscreened_plasma_energy_of_free_electrons_eV": 2.78, "lowest_plasmon_eV": 15.43, "interband_onset_eV": null, "reflectance_percent": {"450 nm": 56, "550 nm": 60, "633 nm": 60, "650 nm": 59}, "permittivity_at_633_nm": {"ε1": 6.8, "ε2": 36}, "interband_ε2": {"0.5 eV": 41, "0.75 eV": 32, "1 eV": 28, "1.25 eV": 31, "1.5 eV": 34, "2 eV": 36, "3 eV": 17, "5 eV": 10}, "colour_CIELAB": {"L*": 82, "a*": 0, "b*": 4, "C*": 4}, "sunlight_absorbed_by_an_opaque_piece_percent": 42, "daylight_through_a_10_nm_film_percent": 15, "absorption_of_a_small_sphere_in_water_um2_per_um3": {"400 to 700 nm": 11, "700 to 1350 nm": 3.1}, "mean_interband_ε2_from_800_to_2500_nm": 32}, "ground_state": {"method": "r²SCAN", "program": "dft", "energy_above_hull_meV_per_atom": 28, "magnetic_order": "none"}, "notes_on_the_results": {"notes": ["The mean ε₁ first rises through zero at 0.35 eV, but with an ε₂ of 63 that is too damped to count as a plasmon. The lowest zero that is sharp, or has little loss, is the plasmon at 15.43 eV.", "Up to 8 eV, the mean ε₂ of the transitions between bands has local peaks of 37 at 1.6 eV and 21 at 3.6 eV. It is already over 1 at 0.3 eV, the lowest energy that is looked at, so no onset is given. A clear window, in which it stays under 1 just above the plasmon, is looked for only where the plasmon lies under 5 eV.", "The absorption of a small sphere of it in water has no strong, clear peak between 0.5 and 5 eV, but rises to 47 μm² per μm³ by 5 eV. The sphere's plasmon needs ε₁ near −3.5 and a small ε₂."]}, "run_times": {"this_property": ["r²SCAN single point with independent-particle optics (6 atoms, 8×8×8 k-mesh, 62 bands, k·p interpolation between the k-points): 26 s on 4 vCPUs (AMD EPYC)."]}}